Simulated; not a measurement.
{"formula": "Ba2LaAg5S6", "space_group": "C2/m", "property": "point defect", "of": {"defect": "S vacancy", "site": ["S", "4i", 0.414, 0, 0.2574]}, "method": {"name": "DD-RSH-CAM supercell at one k-point, with the atoms held where r²SCAN left them after a search in PBEsol, and corrected for its size", "program": "VASP 6.6.1, with our DFT code for the band gap and the permittivities, and pydefect 0.10.1 for the correction", "known_error": "Seven anion vacancies' levels were 0.2 eV from measured ones on average."}, "notes": ["The remaining notes are on the crystal's structure and ground state.", "r²SCAN puts Cu's and Ag's filled d levels too high, so such a compound's gap is typically 0.6 to 1.1 eV too narrow, and can close."], "caution": "Some of these results are doubtful; see the notes after them.", "structure": {"cell": {"a": 14.033, "b": 4.266, "c": 11.261, "beta": 94.75}, "sites": [["Ag", "2a", 0, 0, 0], ["Ag", "4i", 0.0195, 0, 0.2533], ["Ag", "4i", 0.3563, 0, 0.0358], ["Ba", "4i", 0.251, 0, 0.709], ["La", "2d", 0, 0.5, 0.5], ["S", "4i", 0.1322, 0, 0.4477], ["S", "4i", 0.1581, 0, 0.0996], ["S", "4i", 0.414, 0, 0.2574]], "relaxed_in": "r²SCAN", "starting_structure": "a measured one from the Crystallography Open Database"}, "values": {"host_band_gap_eV": 2.66, "stable_charges": [2, 0], "further_charges_may_be_stable": true, "transition_levels": [{"charges": "+2/0", "above_valence_band_eV": 1.2, "below_conduction_band_eV": 1.46}]}, "ground_state": {"method": "r²SCAN", "program": "our DFT code", "energy_above_hull_meV_per_atom": 0, "magnetic_order": "none"}, "notes_on_the_results": {"notes": ["From another starting structure this defect rearranged the whole cell, so a lower form exists, its energies are upper limits, and its levels may be wrong.", "Charges from +2 to 0 were calculated, in a supercell of 56 atoms whose images lie 9.5 Å apart. There, at one mean-value k-point, away from Γ, VASP relaxed eight defect structures with PBEsol, and then, with r²SCAN, the best at each charge that the defect held. A relaxation stops, often at its first step in the second functional, once it is predicted to gain under 4 meV more in the first or 8 meV in the second, and that gain is counted. One that runs out of steps may have up to 50 meV left. The size correction (after Kumagai and Oba) uses a static permittivity of 13.2 to 14.9 by axis. Of two sites it is on the one that is lowest at a charge of +2, by 0.42 eV in PBEsol. Its other charges were started only there, and on another site its levels may differ.", "VASP then ran DD-RSH-CAM on three of the defect's structures and on the perfect cell, with the atoms held. Those are the states that were stable in r²SCAN or might become so, and the hybrid hasn't tested any other charge. The valence-band top is the perfect cell's highest level, moved by r²SCAN's step from its k-point to the true top, and the gap of 2.7 eV is DD-RSH-CAM's by our DFT code. DD-RSH-CAM's share of exact exchange falls from 100% at short range to 16% at long range, which is the inverse of the crystal's electronic permittivity, and is half way between at 0.4 Å.", "As the Fermi level rises through the gap, the defect's charge seems to go from +2 to 0. (+2/0) lies 1.20 eV above the valence-band top and 1.46 eV below the conduction-band bottom. It takes more than one electron at once (negative U), and there the charge +1 lies 0.35 eV higher. No negative state was found to be stable in the gap.", "Counting from the valence-band top, the study from r²SCAN's energies, in HSE06's gap of 2.3 eV, has (+2/0) at 0.72 eV. That puts (+2/0) 1.54 eV below HSE06's conduction-band bottom.", "At a charge of +2, its 3 nearest Ag (at first 2.56 to 2.60 Å away) move about 0.5 Å outwards, and its nearest La (at first 2.89 Å away) moves about 0.25 Å outwards. At a charge of 0, its 3 nearest Ag (at first 2.56 to 2.60 Å away) move by 0.6 to 0.8 Å inwards, and its nearest La (at first 2.89 Å away) moves about 0.2 Å outwards.", "It didn't settle on every site, so a lower one may have been missed. Much of the conduction-band bottom lies on La, whose 4f levels r²SCAN misplaces, so the defect's levels are less sure than usual. No run was made at a negative charge, since the search stops where PBEsol shows no level of the defect's own for more electrons, so such a state isn't ruled out.", "The study in r²SCAN has these doubts, which the hybrid hasn't tested. A separate search, for the crystal's doping limits, found this defect lower, with a formation energy at the valence-band top of 3.93 eV at a charge of −1 and 6.27 eV at −2, though perhaps on another site. So a stable charge or a level may be missing or wrong here."]}, "run_times": {"this_property": ["Our DFT code, r²SCAN DFPT permittivity and Born charges with their ground state (14 atoms, 60 k-points, further k-points of its own for the field's response): 61 s on 16 vCPUs (AMD EPYC).", "Our DFT code, RPA@r²SCAN dielectric matrix at one q-point with its ground state (14 atoms, 3 k-points, 1,401 empty bands, 150 eV screening cutoff): 37 s on 16 vCPUs (AMD EPYC).", "Our DFT code, DD-RSH-CAM single point (14 atoms, 36 k-points): 2.0 min on 16 vCPUs (AMD EPYC).", "Our DFT code, DD-RSH-CAM's screened stand-in single point with band energies (14 atoms, 36 k-points, bands at 2 k-points): 3.7 min on 16 vCPUs (AMD EPYC).", "Our DFT code, r²SCAN single point (14 atoms, 36 k-points): 9 s on 4 vCPUs (AMD EPYC 9R45).", "Our DFT code, HSE06 single point with band energies (14 atoms, 36 k-points, bands at 2 k-points): 2.4 min on 16 vCPUs (AMD EPYC).", "Our DFT code, r²SCAN single point with band energies (14 atoms, 60 k-points, bands at 4 k-points): 10 s on 4 vCPUs (AMD EPYC).", "Our DFT code, r²SCAN DFPT Γ-point phonons, permittivity and Born charges with their ground state (14 atoms, 60 k-points, further k-points of its own for the field's response): 69 s on 16 vCPUs (AMD EPYC).", "pydefect, finite-size charge corrections, 10 runs: 2 to 3 s each on 4 vCPUs (AMD EPYC), summing to 25 s.", "Its runs, timed or not, include those on the perfect crystal, and the semilocal search for the defect's structures."]}}